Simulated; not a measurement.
{"material": "amorphous Zr₇₉Sr₁₃Sc₈ oxide", "family": "amorphous high-κ oxides", "design": {"base": "Zr", "second": "Sc", "second_percent": 8, "third": "Sr", "third_percent": 13, "fourth": null, "fourth_percent": 0, "nitrogen": 0}, "nominal_atomic_percent": {"O": 64.66, "Sc": 2.83, "Sr": 4.59, "Zr": 27.92}, "method": "One cell of this glass, which learned potentials quenched from the melt and DFT then relaxed. One cell's values scatter about the glass's. Springs kept the hot anions from pairing. So fast a quench leaves more disorder than a real glass has, and the composition may really crystallise or unmix. VASP then calculated the cells in r²SCAN+rVV10 at one k-point, without spin. A cell counts as relaxed if no force is over 0.15 eV/Å. A learned potential proposes how the ions follow a strain or a field, and directions in which it slides are pinned. That can leave one cell's modulus a fifth too high. The moduli are Voigt's averages, an upper bound. Neighbours are counted within 1.32 times the cation's usual distance to its three nearest anions, and their means are over the cations. The mean bond length averages each kind of bond's median. The formation energy is from the elements' crystals and molecules, whose runs had their own cutoff and k-meshes, with no correction. The electrons' responses are plain r²SCAN's. The spectrum is of independent electrons on a finer mesh, with the empty bands raised by HSE06's shift. Tauc's line is fitted where α is 30,000 to 200,000 per cm, and no gap is given where it ends well below the cells' lowest transitions. The index is at 633 nm, from ε∞ in a finite field, with that spectrum's dispersion.", "check_against_measurements": {"summary": "Against measurements on dense films and bulk glasses of oxides and oxynitrides, this method's mean error, and its root-mean-square error in a change, were: density 1% low and 5% (45 cases); Young's modulus 18% low and 21% (29 cases); index 1% high and 3% (34 cases); dielectric constant κ 3% low and 37% (76 cases); Tauc gap 13% low and 23% (31 cases, and 1 with no value). Over amorphous materials of all sorts, they were 1% high and 2% for 50 bond lengths, and 1% high and 13% for 53 coordination numbers. No formation energy or thermal conductivity was compared.", "properties": {"density": {"bar": "met", "least_change_taken_as_resolved": "12%"}, "Young's modulus": {"bar": "missed, with an error in a change of 21% (23% among films), against a bar of 11% and 64% for predicting no change", "least_change_taken_as_resolved": "26%"}, "refractive index": {"bar": "missed, with an error in a change of 4.1% among films, against a bar of 3.5% and 19% for predicting no change", "least_change_taken_as_resolved": "7%"}, "dielectric constant κ": {"bar": "missed, with an error in a change of 37% (45% among films), against a bar of 15% and 90% for predicting no change", "least_change_taken_as_resolved": "57%"}, "Tauc gap": {"bar": "missed, with an error in a change of 23%, against a bar of 9% and 39% for predicting no change", "least_change_taken_as_resolved": "26%"}, "mean bond length": {"bar": "missed, with an error in a change of 2.7% among films, against a bar of 2% and 22% for predicting no change", "least_change_taken_as_resolved": "4%"}, "mean coordination number": {"bar": "missed, with an error in a change of 13% (15% among films), against a bar of 10% and 69% for predicting no change", "least_change_taken_as_resolved": "17%"}}}, "known_limit": "In the comparison with measurements, five of nine films with much La or Zr had a calculated κ of 1.6 to 1.8 times the measured one, though two of LaLuO₃ had a third too little. So a rise in κ that comes from adding either may not be real.", "atoms_in_the_cell": {"O": 64, "Sc": 2, "Sr": 5, "Zr": 28}, "density_g_per_cm3": 5.009, "youngs_modulus_gpa": 107.603, "mean_coordination": 6.314, "mean_bond_length_angstrom": 2.194, "formation_energy_ev_per_atom": -3.627, "bulk_modulus_gpa": 107.949, "shear_modulus_gpa": 40.335, "failures": [], "structure_from_the_learned_potential": {"cubic_cell_side_angstrom": 11.13, "positions_angstrom": {"O": [[0.498, 3.849, 0.971], [7.489, 8.982, 7.84], [7.744, 6.43, 8.335], [2.701, 3.711, 2.337], [4.912, 4.45, 4.007], [7.359, 3.875, 6.209], [5.639, 1.606, 2.765], [7.87, 7.462, 10.96], [0.47, 7.976, 4.608], [6.326, 1.087, 8.372], [5.357, 1.144, 11.043], [3.434, 1.009, 8.601], [4.648, 5.951, 6.967], [1.473, 6.196, 7.322], [5.425, 6.878, 9.539], [4.546, 3.309, 7.585], [10.107, 7.601, 7.82], [5.014, 2.293, 5.323], [9.385, 7.942, 1.918], [10.624, 3.733, 8.409], [3.382, 9.792, 0.87], [7.115, 0.014, 1.596], [9.753, 10.46, 1.335], [3.564, 7.612, 4.215], [5.448, 10.038, 3.56], [10.698, 8.763, 10.02], [10.774, 2.155, 6.198], [10.959, 10.91, 3.679], [2.472, 10.631, 4.006], [2.526, 2.154, 4.774], [1.064, 6.305, 10.167], [2.57, 8.712, 6.476], [9.981, 5.149, 6.024], [2.536, 8.577, 9.394], [9.568, 2.011, 0.444], [1.674, 0.432, 6.695], [4.295, 10.957, 6.439], [5.733, 4.063, 9.825], [8.262, 3.572, 9.834], [7.292, 0.176, 5.756], [9.43, 5.418, 11.106], [0.796, 0.657, 0.964], [4.87, 9.293, 8.508], [3.508, 6.984, 0.361], [0.838, 8.859, 1.929], [9.016, 7.953, 4.917], [3.251, 1.16, 1.894], [1.948, 3.063, 7.398], [8.498, 10.024, 10.31], [1.606, 6.256, 2.398], [9.95, 0.873, 8.907], [3.379, 3.173, 10.549], [0.85, 2.352, 10.093], [9.827, 5.062, 2.889], [6.88, 7.209, 2.767], [8.452, 1.706, 3.183], [5.852, 9.267, 0.485], [1.091, 10.834, 9.185], [6.949, 5.026, 1.053], [6.957, 6.648, 5.79], [1.386, 4.986, 4.915], [5.651, 8.809, 5.92], [0.12, 2.434, 3.413], [8.189, 9.768, 3.423]], "Sc": [[1.583, 7.288, 0.782], [2.835, 10.193, 8.051]], "Sr": [[7.19, 2.485, 0.853], [3.49, 5.223, 9.164], [8.365, 2.306, 7.768], [9.092, 3.484, 4.6], [4.6, 6.14, 2.36]], "Zr": [[6.21, 10.57, 7.31], [5.047, 11.05, 1.399], [3.86, 9.495, 4.977], [10.123, 1.174, 2.16], [2.057, 2.504, 0.659], [7.024, 0.372, 3.776], [1.945, 10.506, 2.061], [0.835, 1.086, 4.93], [7.23, 5.312, 10.138], [8.731, 8.263, 9.311], [4.423, 8.44, 10.437], [4.053, 2.649, 3.487], [0.591, 4.402, 6.818], [8.588, 6.1, 1.685], [5.515, 4.295, 5.977], [10.318, 8.937, 3.39], [8.896, 6.658, 6.487], [7.936, 9.358, 1.066], [10.539, 10.816, 10.432], [4.878, 2.225, 9.435], [0.662, 1.532, 8.261], [0.801, 4.563, 2.887], [5.873, 7.403, 7.557], [7.041, 8.271, 4.382], [0.865, 7.622, 8.799], [3.511, 1.802, 6.63], [1.967, 7.012, 5.296], [10.269, 3.642, 10.449]]}}, "structure_relaxed_by_dft": {"cubic_cell_side_angstrom": 11.083, "positions_angstrom": {"O": [[0.497, 3.826, 0.985], [7.416, 8.955, 7.789], [7.55, 6.376, 8.299], [2.723, 3.725, 2.327], [4.929, 4.545, 4.006], [7.516, 4.204, 6.257], [5.655, 1.63, 2.767], [7.802, 7.394, 10.89], [0.512, 7.93, 4.636], [6.331, 1.108, 8.406], [5.354, 1.161, 11.037], [3.434, 1.036, 8.568], [4.477, 6.003, 6.916], [1.506, 6.167, 7.259], [5.316, 6.877, 9.51], [4.643, 3.376, 7.579], [9.943, 7.282, 7.781], [5.106, 2.428, 5.321], [9.374, 7.87, 1.924], [10.589, 3.771, 8.354], [3.346, 9.775, 0.827], [7.097, 11.032, 1.632], [9.697, 10.381, 1.305], [3.614, 7.626, 4.147], [5.42, 10.046, 3.525], [10.603, 8.715, 9.877], [10.807, 2.151, 6.168], [10.943, 10.822, 3.65], [2.448, 10.609, 4.005], [2.595, 2.153, 4.768], [0.979, 6.195, 10.09], [2.631, 8.696, 6.425], [10.069, 5.075, 5.823], [2.45, 8.494, 9.298], [9.552, 1.957, 0.391], [1.718, 0.429, 6.672], [4.327, 10.992, 6.385], [5.663, 4.079, 9.907], [8.22, 3.583, 9.79], [7.309, 0.372, 5.794], [9.376, 5.393, 0.026], [0.798, 0.63, 0.929], [4.806, 9.3, 8.471], [3.39, 6.958, 0.346], [0.822, 8.805, 1.919], [8.913, 7.644, 4.892], [3.237, 1.149, 1.929], [2.012, 3.076, 7.406], [8.427, 9.94, 10.245], [1.515, 6.241, 2.404], [9.898, 0.892, 8.815], [3.335, 3.164, 10.508], [0.843, 2.345, 10.048], [9.763, 4.927, 2.907], [6.861, 7.296, 2.648], [8.427, 1.683, 3.11], [5.797, 9.206, 0.477], [1.075, 10.793, 9.138], [6.896, 4.991, 1.132], [6.711, 6.572, 5.735], [1.535, 4.941, 4.885], [5.665, 8.861, 5.888], [0.171, 2.374, 3.387], [8.216, 9.722, 3.581]], "Sc": [[1.463, 7.215, 0.76], [2.798, 10.164, 8.009]], "Sr": [[7.195, 2.463, 0.871], [3.408, 5.209, 9.145], [8.314, 2.325, 7.731], [9.1, 3.323, 4.619], [4.619, 6.153, 2.274]], "Zr": [[6.207, 10.585, 7.284], [5.036, 10.986, 1.417], [3.872, 9.5, 4.941], [10.103, 1.122, 2.118], [2.045, 2.48, 0.676], [7.017, 0.371, 3.79], [1.924, 10.449, 2.051], [0.911, 1.038, 4.888], [7.163, 5.309, 10.148], [8.645, 8.171, 9.207], [4.311, 8.434, 10.396], [4.094, 2.704, 3.485], [0.631, 4.377, 6.751], [8.559, 6.028, 1.74], [5.547, 4.468, 5.955], [10.281, 8.832, 3.438], [8.676, 6.269, 6.443], [7.887, 9.249, 1.044], [10.435, 10.774, 10.341], [4.863, 2.244, 9.438], [0.69, 1.54, 8.209], [0.804, 4.519, 2.92], [5.74, 7.438, 7.549], [7.013, 8.189, 4.377], [0.77, 7.507, 8.71], [3.58, 1.874, 6.615], [2.057, 6.966, 5.273], [10.243, 3.648, 10.394]]}}, "run_times": ["melt and quench on the learned potential PET-MAD-S 1.6 (with VASP's single points, to correct its pressure), 6 runs (99 to 102 atoms): 7,172 to 13,243 s each on 4 vCPUs (AMD EPYC).", "r²SCAN+rVV10 relaxation in VASP, 6 runs (99 to 102 atoms): 443 to 1,655 s each on 16 vCPUs (AMD EPYC, Intel Xeon).", "r²SCAN response to a field in VASP, 4 runs (99 to 102 atoms): 2,464 to 3,485 s each on 16 vCPUs (AMD EPYC).", "r²SCAN+rVV10 force constants in VASP, 4 runs (99 to 102 atoms): 603 to 1,077 s each on 16 vCPUs (AMD EPYC, Intel Xeon).", "r²SCAN+rVV10 elastic constants in VASP, 6 runs (99 to 102 atoms): 804 to 2,061 s each on 16 vCPUs (AMD EPYC, Intel Xeon).", "HSE06 levels in VASP, 4 runs (99 to 102 atoms): 260 to 589 s each on 16 vCPUs (AMD EPYC, Intel Xeon).", "r²SCAN optical spectrum in VASP, 4 runs (99 to 102 atoms): 1,058 to 1,668 s each on 16 vCPUs (AMD EPYC)."]}